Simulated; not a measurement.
{"formula": "LuPtBi", "space_group": "F-43m", "property": "relaxed structure and ground state", "method": {"name": "PBE", "program": "dft", "in_general": "The crystal is relaxed with density functional theory in a plane-wave PAW code, using PBE, a GGA functional, with spin. DFT starts from a learned potential's guess (PET-MAD or PET-OMat) where that lies near the starting structure, and from the starting structure too where the guess goes far. A few collinear magnetic orders are tried wherever a moment survives, and the relaxation keeps the starting symmetry unless such an order lowers it. All this is at 0 K, for perfectly ordered crystals, without zero-point energy, spin–orbit coupling, a Hubbard U or long-range dispersion forces."}, "structure": {"cell": {"a": 6.68}, "sites": [["Lu", "4a", 0, 0, 0], ["Pt", "4c", 0.25, 0.25, 0.25], ["Bi", "4b", 0.5, 0.5, 0.5]], "relaxed_in": "PBE", "starting_structure": "a calculated one from the Materials Project", "before_relaxation": {"space_group": "F-43m", "cell": {"a": 6.612}, "sites": [["Lu", "4a", 0, 0, 0], ["Pt", "4c", 0.25, 0.25, 0.25], ["Bi", "4b", 0.5, 0.5, 0.5]]}}, "values": {"volume_Å3_per_atom": 24.84, "density_g_per_cm3": 12.91, "formation_energy_eV_per_atom": -0.965, "band_gap_eV": 0.0, "magnetic_order": "none"}, "notes_on_the_results": {"notes": ["Relaxed LuPtBi: space group F-43m, 3 atoms in the primitive cell, 24.84 Å³ per atom, 12.91 g/cm³", "Neighbours: Lu has 4 Pt at 2.89 Å and 6 Bi at 3.34 Å. Pt has 4 Lu at 2.89 Å and 4 Bi at 2.89 Å. Bi has 4 Pt at 2.89 Å and 6 Lu at 3.34 Å.", "Formation energy: −0.965 eV per atom, from hcp Lu (space group P6_3/mmc), fcc Pt (space group Fm-3m) and rhombohedral Bi (space group R-3m).", "Magnetism: no moments. No lower state came from starting with parallel spins.", "Band gap (PBE): none, as the valence and conduction bands overlap, by at least 0.25 eV. The density of states at the Fermi level, averaged over about 0.1 eV, is 0.06 per eV per atom."]}, "run_times": {"this_calculation": ["PBE single point, 4 runs (3 atoms): from 4 s (432 k-points, light settings) to 8 s (432 k-points, spin-polarised, light settings) on 4 vCPUs (AMD EPYC), summing to 22 s.", "PBE relaxation, 2 runs (3 atoms): 7 s (8×8×8 k-mesh, 4 steps) and 11 s (14×14×14 k-mesh, 3 steps) on 4 vCPUs (AMD EPYC).", "PBE single point with band energies, 4 runs (3 atoms, 9×9×9 k-mesh): from 5 s (bands at 7 k-points) to 10 s (bands at 333 k-points) on 4 vCPUs (AMD EPYC), summing to 31 s.", "Together these used 4.7 vCPU-minutes."]}}